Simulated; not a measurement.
{"formula": "Y2ScZrO", "space_group": "P4/mmm", "property": "electric field gradients and quadrupole couplings", "method": {"name": "r²SCAN", "program": "dft", "known_error": "In our tests on 74 crystals, none a known magnet or with a U, 83 quadrupole couplings lay typically 10% from the measured ones, but small ones can be far off, and in four salts with nearly degenerate d orbitals Fe's Mössbauer splittings were mostly 1.6 to 3 times too large."}, "notes": ["The gradients are for atoms at rest. Vzz is the tensor's principal value of largest size. A coupling is the size of eQVzz/h, for the isotope's tabulated quadrupole moment Q (Stone, IAEA, INDC(NDS)-0833, 2021).", "The gradients are those of the magnetic state, whose order, uneven filling of the orbitals or slight distortion can give a site a gradient or an asymmetry that the structure's symmetry forbids. Where it makes a site's atoms differ, the largest is given. An NQR line leaves out the hyperfine field of that order, which would split it.", "The remaining notes are on the crystal's structure and ground state.", "r²SCAN can give a metal moments that are too large, or that the real one lacks, and can choose the wrong order."], "caution": "Some of these results are doubtful; see the notes after them.", "structure": {"cell": {"a": 5.016, "c": 4.324}, "sites": [["Y", "2e", 0, 0.5, 0.5], ["Sc", "1a", 0, 0, 0], ["Zr", "1c", 0.5, 0.5, 0], ["O", "1b", 0, 0, 0.5]], "relaxed_in": "r²SCAN", "starting_structure": "a calculated one from the Alexandria database"}, "values": {"sites": {"Y": {"Vzz_1e21_V_per_m2": -0.83, "asymmetry": 0.91}, "Sc": {"Vzz_1e21_V_per_m2": -4.17, "asymmetry": 0.0, "Vzz_axis": "along c (towards a neighbouring O)", "isotope": "45Sc", "quadrupole_coupling_size_MHz": 22.2, "highest_NQR_line_MHz": 4.75}, "Zr": {"Vzz_1e21_V_per_m2": 0.18, "asymmetry": 0.0, "isotope": "91Zr", "quadrupole_coupling_size_MHz": 0.758, "highest_NQR_line_MHz": 0.227}, "O": {"Vzz_1e21_V_per_m2": -1.76, "asymmetry": 0.0, "isotope": "17O", "quadrupole_coupling_size_MHz": 1.09, "highest_NQR_line_MHz": 0.328}}}, "ground_state": {"method": "r²SCAN", "program": "dft", "energy_above_hull_meV_per_atom": 109, "magnetic_order": "antiferromagnetic"}, "notes_on_the_results": {"notes": ["At Y, Zr and O, a coarser mesh of k-points may change the gradient by up to a quarter, or by 0.04 × 10²¹ V/m² where it is small.", "Where the asymmetry is near 1, Vzz's sign and axis say little."]}, "run_times": {"this_property": ["r²SCAN single point with electric field gradients, 2 runs (10 atoms, spin-polarised): 28 s (810 k-points) and 42 s (1,792 k-points) on 16 vCPUs."]}}